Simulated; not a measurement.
{"formula": "Fr2ZrW3O12", "space_group": "C2", "property": "point defect", "of": {"defect": "Nb on Zr's site"}, "method": {"name": "r²SCAN supercell at one k-point, searched from several starting structures in PBEsol, relaxed in VASP, given its energies by single points in our DFT code, corrected for its size, and set against HSE06's band edges", "program": "VASP 6.6.1 for the supercells' structures, with our DFT code for their energies, our DFT code for the band edges and the permittivity, and pydefect 0.10.1 for the correction", "known_error": "Twenty donors' levels were 0.15 eV from measured ones on average, but the seven deeper than 0.1 eV were 0.4 off and the worst 1.4; formation energies were 0.5 eV off for Schottky and Frenkel pairs, nearly all in halides, and a like calculation of neutral oxygen vacancies was 0.8 eV off. All those tests but the oxygen vacancies' had VASP's energies for the supercells, and not our DFT code's. The cells weren't relaxed again in our DFT code, which would usually change the energies only slightly."}, "notes": ["Charges from +1 to −1 were calculated, in a supercell of 72 atoms whose images lie 10.5 Å apart. There, at one mean-value k-point, away from Γ, VASP relaxed nine defect structures with PBEsol, and then, with r²SCAN, the best at each charge that the defect held. A relaxation stops, often at its first step in the second functional, once it is predicted to gain under 4 meV more in the first or 8 meV in the second, and that gain is counted. One that runs out of steps may have up to 50 meV left. The size correction (after Kumagai and Oba) uses a static permittivity of 19 to 26 by axis.", "Only the nearest neighbours are listed, so longer bonds may be left out. In such a compound of W, HSE06's gap may be too wide as well as too narrow, and the levels' depths err with it. The edges' error also passes into the formation energies of charged states, and of those with a shallow or localised carrier.", "The remaining notes are on the crystal's structure and ground state.", "Nearly all the compounds of Fr from which the hull is built are copies of like elements' compounds, so a missing competing phase is likelier than usual.", "In a wide-gap oxide of Ti, V, Nb, Ta, Mo or W, the gap in r²SCAN is typically 0 to 15% below the measured edge of absorption, by our tests."], "caution": "Some of these results are doubtful; see the notes after them.", "structure": {"cell": {"a": 12.809, "b": 7.478, "c": 7.409, "beta": 124.93}, "sites": [["Fr", "4c", 0.1274, 0, 0.3775], ["Zr", "2a", 0, 0.5262, 0], ["W", "2b", 0, 0.4798, 0.5], ["W", "4c", 0.247, 0.735, 0.9796], ["O", "4c", 0.0617, 0.5257, 0.3288], ["O", "4c", 0.1214, 0.3238, 0.689], ["O", "4c", 0.1275, 0.6922, 0.6924], ["O", "4c", 0.1316, 0.3288, 0.0577], ["O", "4c", 0.1354, 0.718, 0.0659], ["O", "4c", 0.1901, 0.0125, 0.9399]], "relaxed_in": "r²SCAN", "starting_structure": "a guess, made by putting other elements into another crystal's structure, with its cell estimated from like compounds, by learned potentials and a fit to DFT's volumes"}, "values": {"host_band_gap_eV": 4.39, "stable_charges": [1], "further_charges_may_be_stable": true, "transition_levels": [], "formation_energy_with_fermi_level_at_valence_band_top_eV": {"+1": -3.9}, "formation_energy_with_fermi_level_in_mid_gap_eV": -1.71, "growth_for_these_energies": {"favours_the_defect": "most", "chemical_potentials_from_elements_at_0_K_eV": {"Nb": -2.42, "Zr": -4.86}, "in_equilibrium_with": ["elemental W", "solid Fr₂WO₄ (structure by analogy)", "solid FrW₃O₉ (structure by analogy)", "solid FrNbWO₆ (structure by analogy)"]}}, "ground_state": {"method": "r²SCAN", "program": "our DFT code", "energy_above_hull_meV_per_atom": 0, "magnetic_order": "none"}, "notes_on_the_results": {"notes": ["Aligned by the mean electrostatic potential, HSE06's valence-band top lies 0.71 eV below r²SCAN's, and its conduction-band bottom 0.38 eV above r²SCAN's, whose gap is 3.29 eV with the supercell's settings. These values leave out spin–orbit coupling, which narrows the ground state's gap by 0.05 eV. Unless it is said below, a deep level stays put while those edges move, so its depth changes by that edge's shift.", "The formation energies and levels are from single points in our DFT code with r²SCAN, at the same k-point, on the structures that VASP relaxed: the perfect cell's and the defect's at charges of +1 and −1, and also as the trapped electron distorts it. The elements' energies are our DFT code's too, as the chemical potentials are. The structures, the spins, the orbitals that decide which states count and the relaxation that follows a capture are VASP's. So are r²SCAN's own gap and band edges above, and the energy by which the perfect crystal traps a carrier, which therefore compares only roughly with the energies here.", "It isn't known whether the defect can turn negative.", "At a charge of +1, it has 6 O at 1.99 to 2.02 Å, where Zr had 6 O at 2.09 Å. At a charge of 0 the defect has the localised electron. 53% of its orbital is on one W, with 16% in all on two more W and 6% on one O nearby. The first W's 6 bonds to O, of 1.80 to 2.14 Å, change by between −0.04 and +0.09 Å.", "The following capture's numbers are only for information, and aren't settled, since the energy of one of its two charges isn't. At a charge of 0 the defect can capture a hole from the valence-band top, which frees 3.85 eV. The atoms then move, by 2.5 amu^½ Å in mass-weighted distance, and give 0.77 eV to phonons, so the emission peaks at 3.08 eV. Of that relaxation, 0.29 eV is the correction for the cell's size, mostly for the ions' polarisation beyond it. The motion and its forces are only those within the cell. By the forces that set off that motion, the phonons' mean energy is 81 meV, and so the Huang–Rhys factor is 9.5. That makes the band 0.59 eV wide at half its height in the cold, and 0.62 eV at 300 K. The two states' parabolas cross 3.1 eV up, which is the classical barrier to capture without light. Any error in HSE06's gap passes into these energies.", "Where Nb has a partly filled d or f shell, its levels are less sure, since r²SCAN misplaces such a shell. At a charge of −1 the extra electrons spread widely from each of the search's usual starting structures that settled in PBEsol, whose conduction band lies too low. So three distorted starting structures were relaxed again at a k-point where that band lies 0.11 eV higher. None gave a settled structure with those electrons localised in the gap. A DX centre isn't ruled out.", "An electron traps itself beside it by 0.55 eV, and in the perfect crystal by 0.53 eV, both by VASP, so the defect hardly binds it, and the energy and levels at a charge of 0 aren't counted.", "These numbers aren't settled, and are only for information. With the Fermi level at the valence-band top, the formation energy came out at −0.05 eV at a charge of 0. A localised carrier's energy is from an orbital of the distorted cell without it, and moves with its band edge from r²SCAN to HSE06. Counted from the valence-band top, the runs put the level (+1/0) at 3.85 eV.", "O₂ is taken as no richer than at 1000 K and 1 bar, and all else is at 0 K. With the Fermi level less than 3.90 eV above the valence-band top its energy is below zero, so it would form until it had pushed the Fermi level back."]}, "run_times": {"this_property": ["Our DFT code, r²SCAN single point, 5 runs: from 34 s (18 atoms, 3×3×3 k-mesh) to 4.7 min (72 atoms, 1 k-point, charged cell) on 4 vCPUs, summing to 11 min.", "Our DFT code, HSE06 single point with band energies (18 atoms, 16 k-points, bands at 2 k-points): 1.7 min on 16 vCPUs (Intel Xeon).", "Our DFT code, r²SCAN single point with band energies, 2 runs (18 atoms, 4×4×4 k-mesh): 93 s (bands at 4 k-points) and 1.9 min (bands at 14 k-points) on 4 vCPUs (Intel Xeon).", "Our DFT code, r²SCAN DFPT Γ-point phonons, permittivity and Born charges with their ground state (18 atoms, 3×3×3 k-mesh, 4×4×4 k-mesh for the field's response in a reduced basis): 8.2 min on 16 vCPUs (AMD EPYC).", "pydefect, finite-size charge corrections, 16 runs: 2 to 6 s each on 4 vCPUs (AMD EPYC), summing to 42 s.", "Its runs, timed or not, include those on the perfect crystal, and any on an element, but not those behind its hull of competing phases."]}}